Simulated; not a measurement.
{"formula": "AgTaO3", "space_group": "R-3c", "property": "point defect", "of": {"defect": "interstitial H"}, "method": {"name": "r²SCAN supercell at one k-point, searched from several starting structures in PBEsol, corrected for its size, and set against HSE06's band edges", "program": "VASP 6.6.1, with our DFT code for the band edges and the permittivity, and pydefect 0.10.1 for the correction", "known_error": "Hydrogen's levels were 0.07 eV from measured ones on average in eight semiconductors, though in wide gaps it came out deep where a shallow state is also seen; formation energies were 0.5 eV off for Schottky and Frenkel pairs, nearly all in halides, and a like calculation of neutral oxygen vacancies was 0.8 eV off."}, "notes": ["The remaining notes are on the crystal's structure and ground state.", "r²SCAN puts Cu's and Ag's filled d levels too high, so such a compound's gap is typically 0.8 to 1.5 eV too narrow, and can close."], "caution": "Some of these results are doubtful; see the notes after them.", "structure": {"cell": {"a": 5.522, "c": 13.763}, "sites": [["Ag", "6a", 0, 0, 0.25], ["Ta", "6b", 0, 0, 0], ["O", "18e", 0.442, 0, 0.25]], "relaxed_in": "r²SCAN", "starting_structure": "a calculated one from the Materials Project"}, "values": {"host_band_gap_eV": 3.37, "stable_charges": [1, -1], "further_charges_may_be_stable": true, "transition_levels": [{"charges": "+1/-1", "above_valence_band_eV": 3.31, "below_conduction_band_eV": 0.06}], "formation_energy_with_fermi_level_at_valence_band_top_eV": {"+1": -0.81, "-1": 5.81}, "formation_energy_with_fermi_level_in_mid_gap_eV": 0.87, "growth_for_these_energies": {"chemical_potentials_from_elements_at_0_K_eV": {"H": -1.38}, "in_equilibrium_with": ["solid Ag₂Ta₄O₁₁ from the Materials Project", "solid Ag₃O from the Materials Project", "solid H₂O from the Materials Project"]}}, "ground_state": {"method": "r²SCAN", "program": "our DFT code", "energy_above_hull_meV_per_atom": 0, "magnetic_order": "none"}, "notes_on_the_results": {"notes": ["Charges from +1 to −1 were calculated, in a supercell of 60 atoms whose images lie 9.6 Å apart. There, at one mean-value k-point, away from Γ, VASP relaxed eleven defect structures with PBEsol, and then, with r²SCAN, the best at each charge that the defect held. A relaxation stops, often at its first step in the second functional, once it is predicted to gain under 4 meV more in the first or 8 meV in the second, and that gain is counted. One that runs out of steps may have up to 50 meV left. The size correction (after Kumagai and Oba) uses a static permittivity taken as over 200. In our DFT code's perturbation theory with r²SCAN a polar vibration is too near zero in frequency to fix the permittivity, and that vibration is taken as real and very soft.", "Aligned by the mean electrostatic potential, HSE06's valence-band top lies 0.84 eV below r²SCAN's, and its conduction-band bottom 0.28 eV above r²SCAN's, whose gap is 2.25 eV with the supercell's settings. These values leave out spin–orbit coupling, which narrows the ground state's gap by 0.06 eV. Unless it is said below, a deep level stays put while those edges move, so its depth changes by that edge's shift.", "The level (+1/−1) takes more than one electron at once, but there the charge 0 lies 0.06 eV higher by a hydrogen-like estimate, so near that a negative U isn't shown.", "At a charge of +1, it has 1 O at 0.99 Å. At a charge of −1, it has 1 Ag at 1.71 Å and 1 Ta at 1.76 Å.", "By these energies the crystal can't form from O₂ at 1000 K and 1 bar (−1.10 eV for O), so the growth that needs the least of that gas is taken, whether or not it is the best. From H₂ gas at 1000 K and 1 bar, whatever else that would form, H⁺ costs −1.48 eV with the Fermi level at the valence-band top.", "Steam and hydrogen's other gaseous compounds are counted only as solids at 0 K, so in a crystal that hydrogen reduces easily the true formation energy is higher. With the Fermi level less than 0.81 eV above the valence-band top its energy is below zero, so it would form until it had pushed the Fermi level back.", "The level (+1/−1) lies inside r²SCAN's own conduction band, and would leave the gap if it moved with that edge to HSE06's. The level (+1/−1) lies so near the conduction-band bottom that the charge −1 may not be stable. Only its likeliest places were calculated, so a lower one may have been missed. Only the nearest neighbours are listed, so longer bonds may be left out. In such a compound of Ta, HSE06's gap may be too wide as well as too narrow, and the levels' depths err with it. The edges' error also passes into the formation energies of charged states, and of those with a shallow or localised carrier."]}, "run_times": {"this_property": ["Our DFT code, HSE06 single point with band energies (10 atoms, 4×4×4 k-mesh, bands at 2 k-points): 22 s on 16 vCPUs (AMD EPYC).", "Our DFT code, r²SCAN single point with band energies (10 atoms, 196 k-points, bands at 4 k-points): 9 s on 4 vCPUs (AMD EPYC).", "Our DFT code, r²SCAN DFPT Γ-point phonons, permittivity and Born charges with their ground state (10 atoms, 5×5×5 k-mesh, further k-points of its own for the field's response): 20 s on 16 vCPUs (AMD EPYC).", "Our DFT code, r²SCAN DFPT Γ-point phonons with their ground state (10 atoms, 8×8×8 k-mesh): 35 s on 16 vCPUs (AMD EPYC).", "pydefect, finite-size charge corrections, 13 runs: 2 to 3 s each on 4 vCPUs (AMD EPYC), summing to 28 s.", "Its runs, timed or not, include those on the perfect crystal, and any on an element, but not those behind its hull of competing phases."]}}